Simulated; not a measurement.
{"material": "amorphous SiO₂/largely crystalline HfO₂ with an oxide layer of 75% Ba and 25% Yb", "family": "dipole layers between amorphous silica and largely crystalline hafnia", "design": {"dopant": "Yb", "codopant": "Ba", "share": 75}, "added_cations_1e14_per_cm2": {"Ba": 5.44, "Yb": 1.81}, "method": "Learned potentials made this structure. NEP89 quenched the two films, and PET-MAD relaxed them, and then, with every mass set to 25 u, melted the middle of the stack at 5000 K, held it at 3200 K for 4.5 ps, cooled it to 1400 K in 9 ps and then to 100 K, and relaxed it. r²SCAN in VASP at 420 eV (PAW, Γ point, dipole correction) then relaxed it for up to 12 steps, towards 0.12 eV/Å. Atoms tagged 0 stayed where the potentials put them, and those tagged 2 moved as one body. A threshold shift is the vacuum step of a blank, which is the same stack with a layer of HfO₂, less this stack's. The learned potential is poor for open 4f shells, so it melted Lu in place of Yb, and only the DFT relaxation tells the two apart. There Yb is trivalent, with its 4f electrons held in the core, so their levels are left out of the gap. Our DFT code has no PAW file of Eu, Gd or Yb with 4f in the core, so VASP calculated these cells. The undoped ones are our DFT code's.", "check_against_measurements": "This method missed its check: for six elements, differences between mean shifts were 0.32 V off, where 0.25 was allowed and predicting no change gives 0.44. That supports a large change's direction, and not its size. The other quantities are unchecked. No measured shift was compared for Ba. No measured shift was compared for Yb.", "limits": "There is no silicon channel, gate metal or fixed charge, and the layer was put at the interface by hand. The potentials have no explicit long-range electrostatics. PET-MAD's energies favour large dipoles more than r²SCAN's do, so it probably exaggerates differences between layers. The slab's free faces can set its gap. The melt's height is fixed by an assumed volume for each oxide, which the added thickness mostly repeats.", "note": "This is one small glass. Its step scatters from glass to glass by 0.6 to 1.2 V, depending on the layer, so only the mean of many is a prediction. A state's shares are of its weight inside VASP's PAW spheres, and another division would give other shares.", "zero_of_the_shifts": "The blank only adds HfO₂ to HfO₂, which should shift nothing, yet its vacuum step lies 0.26 ± 0.05 V from that of the stack with no layer, for an unknown cause. So the zero of these shifts is unsure by about that much, and those from the blank were mostly more negative than the measured ones.", "threshold_shift_of_all_cells_V": {"mean": -1.179, "standard_error": 0.086, "cells": 127, "mean_from_the_stack_with_no_layer": -0.911}, "r2SCAN": {"vacuum_step_hafnia_less_silica_eV": -0.309, "slab_gap_eV": 4.172, "highest_filled_state_shares": {"O": 0.92, "Si": 0.0, "Hf": 0.08, "Ba": 0.0, "Yb": 0.0}, "lowest_empty_state_shares": {"O": 0.49, "Si": 0.18, "Hf": 0.07, "Ba": 0.16, "Yb": 0.1}, "threshold_shift_V": -1.615, "largest_force_left_eV_per_angstrom": 0.868, "dopants": {"Ba": {"effective_coordination_number": 5.97, "oxygen_bond_angstrom": 2.742, "share_of_its_oxygens_on_Si": 0.57, "share_of_its_oxygens_on_Hf": 0.46}, "Yb": {"effective_coordination_number": 5.74, "oxygen_bond_angstrom": 2.219, "share_of_its_oxygens_on_Si": 0.91, "share_of_its_oxygens_on_Hf": 0.27}}, "Si_O_Si_bridges": 40, "oxygens_on_one_Si": 16, "O_O_bonds": 0}, "structure_from_the_learned_potentials": {"cell_angstrom": [10.5, 10.5, 30.0], "elements": "O O O O O Si O Si O O O O Si O Si O Si O Si O O O O Si O Si Si Si O Si O O O Si O Si Si O Si Si O O Si O O Si O Si O O O O O O O Si Si O O O O Si O O O O O O Si O O Si O O O O Hf O Hf Hf Hf Hf O O O O O O O Hf O O O O O O Hf O Hf Hf O O O O O O Hf O O O O Hf O Hf O O O Hf O Hf O O O O Hf O O O O O Hf Hf Hf O O Hf Hf O O Hf O Hf Hf Hf Ba O O O O O Yb Ba O Ba O Yb Ba O O Ba Ba", "tags": "11101000101010011001111111101001000111111101001000110011101000000100001011211122222121222121112122121111212211212121222222112212221211111211211211111111111111111", "positions_angstrom": [[5.175, 1.001, 10.901], [2.24, 7.796, 10.182], [6.986, 4.988, 12.669], [7.817, 4.798, 8.264], [2.573, 3.384, 11.769], [1.522, 1.25, 6.514], [5.402, 3.393, 8.008], [4.64, 0.647, 6.645], [7.118, 7.008, 14.756], [2.52, 8.545, 5.694], [4.191, 4.552, 10.084], [1.077, 5.396, 6.994], [4.903, 10.465, 9.696], [9.558, 6.74, 8.226], [8.636, 4.002, 7.108], [9.409, 1.094, 9.636], [1.372, 8.599, 11.314], [3.071, 0.876, 6.4], [10.462, 2.067, 8.867], [5.077, 3.16, 12.266], [0.146, 7.669, 11.815], [7.386, 6.979, 9.332], [3.731, 1.052, 13.301], [3.82, 7.728, 16.319], [1.322, 6.401, 13.901], [0.301, 6.285, 12.671], [7.683, 6.423, 16.154], [1.106, 8.886, 6.411], [9.266, 6.1, 13.168], [4.436, 5.568, 6.012], [0.708, 10.421, 5.951], [0.576, 3.026, 10.038], [4.964, 9.688, 6.011], [10.241, 6.297, 6.806], [1.336, 2.779, 5.908], [7.257, 8.273, 10.254], [3.962, 4.213, 11.67], [8.556, 9.214, 10.07], [5.026, 1.482, 12.496], [9.566, 10.312, 10.683], [9.263, 6.186, 16.539], [8.749, 5.378, 10.742], [2.011, 4.146, 6.54], [0.646, 9.89, 10.629], [1.316, 8.785, 8.038], [4.153, 4.334, 8.492], [0.102, 2.831, 12.643], [5.995, 3.208, 6.483], [0.04, 7.7, 6.028], [4.352, 5.691, 7.633], [0.784, 5.187, 11.59], [9.193, 0.198, 12.182], [7.597, 3.036, 6.378], [9.241, 5.176, 6.139], [3.325, 10.038, 9.733], [0.972, 3.572, 11.535], [8.01, 6.064, 12.126], [9.753, 3.099, 7.849], [7.395, 7.582, 11.791], [5.626, 4.54, 5.618], [3.855, 8.33, 7.933], [4.02, 8.399, 6.303], [4.667, 7.1, 5.567], [5.421, 1.825, 5.879], [1.115, 1.322, 8.059], [5.923, 9.18, 9.977], [2.792, 3.655, 7.894], [5.012, 0.698, 8.229], [2.661, 8.774, 8.955], [3.067, 4.83, 5.499], [4.065, 5.55, 12.616], [8.626, 5.834, 9.194], [4.566, 5.347, 18.558], [5.875, 3.099, 20.315], [2.223, 2.025, 24.5], [2.358, 3.032, 20.516], [3.794, 9.455, 20.414], [4.707, 7.879, 17.631], [7.472, 8.422, 24.073], [2.221, 5.836, 22.978], [0.472, 8.423, 24.076], [0.472, 3.172, 24.075], [7.473, 6.949, 22.685], [7.837, 7.724, 19.87], [0.472, 9.674, 22.491], [5.46, 8.394, 20.213], [0.473, 1.701, 22.685], [5.723, 7.277, 24.499], [0.473, 4.424, 22.493], [5.442, 3.97, 17.27], [9.22, 9.716, 24.446], [2.135, 0.458, 16.383], [2.306, 5.493, 20.812], [0.797, 0.255, 18.678], [9.221, 2.025, 24.499], [9.218, 3.116, 20.101], [3.973, 8.422, 24.076], [7.471, 1.699, 22.685], [5.615, 1.456, 19.178], [5.721, 5.836, 22.977], [7.41, 5.25, 18.774], [2.159, 0.405, 20.819], [5.687, 5.672, 20.85], [2.206, 8.379, 20.185], [2.222, 7.275, 24.502], [0.321, 5.605, 18.745], [5.721, 0.586, 22.975], [9.222, 7.275, 24.501], [5.69, 0.348, 20.922], [4.098, 8.732, 15.051], [3.97, 4.422, 22.494], [0.558, 9.525, 20.29], [7.472, 9.673, 22.489], [0.977, 9.496, 16.992], [3.97, 9.672, 22.492], [10.278, 8.435, 18.659], [2.22, 9.717, 24.449], [2.221, 0.587, 22.976], [0.472, 6.95, 22.686], [9.222, 0.587, 22.974], [5.722, 2.026, 24.5], [5.721, 4.468, 24.451], [4.005, 2.801, 18.438], [9.259, 5.62, 20.807], [7.472, 3.171, 24.076], [3.972, 1.7, 22.686], [9.209, 10.412, 20.778], [3.972, 6.948, 22.689], [7.47, 4.423, 22.492], [2.219, 4.467, 24.452], [7.631, 4.24, 20.456], [9.222, 5.836, 22.976], [7.362, 9.553, 20.401], [0.925, 3.054, 18.395], [2.192, 7.871, 16.643], [2.286, 1.722, 19.022], [3.964, 4.409, 20.344], [9.221, 4.465, 24.449], [10.098, 9.844, 15.685], [5.958, 6.886, 18.982], [5.722, 9.717, 24.449], [0.548, 4.283, 20.201], [9.158, 6.72, 18.668], [3.972, 3.171, 24.077], [9.14, 1.677, 17.962], [6.816, 5.01, 16.167], [6.388, 1.09, 13.285], [2.284, 8.945, 12.576], [3.957, 6.286, 15.477], [7.335, 7.387, 17.432], [3.199, 7.329, 13.605], [8.068, 2.607, 11.901], [7.145, 0.168, 18.784], [1.259, 0.73, 13.732], [3.953, 0.273, 18.857], [5.581, 5.142, 14.329], [4.57, 0.741, 15.724], [4.689, 3.569, 15.536], [6.529, 2.361, 17.571], [1.311, 5.245, 16.472], [8.029, 9.338, 14.091]]}, "structure_after_r2SCAN": {"cell_angstrom": [10.5, 10.5, 30.0], "elements": "O O O O O Si O Si O O O O Si O Si O Si O Si O O O O Si O Si Si Si O Si O O O Si O Si Si O Si Si O O Si O O Si O Si O O O O O O O Si Si O O O O Si O O O O O O Si O O Si O O O O Hf O Hf Hf Hf Hf O O O O O O O Hf O O O O O O Hf O Hf Hf O O O O O O Hf O O O O Hf O Hf O O O Hf O Hf O O O O Hf O O O O O Hf Hf Hf O O Hf Hf O O Hf O Hf Hf Hf Ba O O O O O Yb Ba O Ba O Yb Ba O O Ba Ba", "tags": "11101000101010011001111111101001000111111101001000110011101000000100001011211122222121222121112122121111212211212121222222112212221211111211211211111111111111111", "positions_angstrom": [[5.206, 1.065, 10.817], [2.232, 7.785, 10.169], [6.971, 4.876, 12.341], [7.817, 4.798, 8.264], [2.541, 3.277, 11.7], [1.522, 1.25, 6.514], [5.402, 3.393, 8.008], [4.64, 0.647, 6.645], [7.196, 6.669, 14.255], [2.52, 8.545, 5.694], [4.172, 4.551, 10.076], [1.077, 5.396, 6.994], [4.917, 10.461, 9.685], [9.558, 6.74, 8.226], [8.636, 4.002, 7.108], [9.453, 1.047, 9.641], [1.395, 8.512, 11.369], [3.071, 0.876, 6.4], [10.462, 2.067, 8.867], [5.007, 3.175, 12.281], [0.187, 7.59, 11.906], [7.355, 6.959, 9.299], [3.65, 0.998, 13.094], [4.273, 7.6, 16.188], [1.357, 6.293, 13.97], [0.339, 6.185, 12.742], [7.72, 6.063, 15.677], [1.106, 8.886, 6.411], [9.296, 5.931, 13.148], [4.436, 5.568, 6.012], [0.708, 10.421, 5.951], [0.541, 3.058, 10.008], [4.964, 9.688, 6.011], [10.241, 6.297, 6.806], [1.336, 2.779, 5.908], [7.27, 8.248, 10.228], [3.871, 4.189, 11.635], [8.594, 9.155, 10.003], [4.978, 1.487, 12.4], [9.546, 10.253, 10.69], [9.276, 6.058, 16.143], [8.856, 5.449, 10.726], [2.011, 4.146, 6.54], [0.638, 9.842, 10.765], [1.316, 8.785, 8.038], [4.153, 4.334, 8.492], [0.054, 2.778, 12.585], [5.995, 3.208, 6.483], [0.04, 7.7, 6.028], [4.352, 5.691, 7.633], [0.857, 5.15, 11.623], [9.068, 0.123, 12.161], [7.597, 3.036, 6.378], [9.241, 5.176, 6.139], [3.34, 10.028, 9.737], [0.947, 3.545, 11.512], [8.025, 6.042, 12.142], [9.753, 3.099, 7.849], [7.434, 7.57, 11.76], [5.626, 4.54, 5.618], [3.855, 8.33, 7.933], [4.02, 8.399, 6.303], [4.667, 7.1, 5.567], [5.421, 1.825, 5.879], [1.115, 1.322, 8.059], [5.95, 9.197, 9.988], [2.792, 3.655, 7.894], [5.012, 0.698, 8.229], [2.661, 8.774, 8.955], [3.067, 4.83, 5.499], [3.957, 5.504, 12.596], [8.626, 5.834, 9.194], [4.801, 4.809, 18.116], [6.279, 2.51, 19.694], [2.558, 1.35, 23.949], [2.603, 2.377, 20.04], [4.127, 8.775, 19.758], [4.621, 7.532, 17.746], [7.808, 7.748, 23.522], [2.556, 5.162, 22.427], [0.807, 7.749, 23.525], [0.808, 2.498, 23.524], [7.808, 6.275, 22.134], [8.144, 7.147, 19.227], [0.807, 9.0, 21.94], [5.859, 7.792, 19.957], [0.808, 1.026, 22.135], [6.058, 6.603, 23.948], [0.808, 3.749, 21.942], [5.959, 3.566, 16.946], [9.555, 9.042, 23.896], [2.21, 0.256, 16.202], [2.63, 4.837, 20.24], [0.949, -0.244, 18.298], [9.556, 1.35, 23.948], [9.532, 2.53, 19.591], [4.308, 7.748, 23.526], [7.806, 1.025, 22.134], [5.944, 0.852, 18.643], [6.057, 5.161, 22.426], [7.643, 4.644, 18.178], [2.52, -0.262, 20.268], [6.058, 5.0, 20.332], [2.484, 7.743, 19.724], [2.557, 6.601, 23.951], [0.627, 5.021, 18.22], [6.056, -0.088, 22.424], [9.557, 6.601, 23.95], [6.02, -0.248, 20.349], [4.861, 8.632, 15.084], [4.305, 3.748, 21.943], [0.898, 8.922, 19.828], [7.807, 8.999, 21.939], [1.123, 9.12, 16.584], [4.305, 8.998, 21.941], [10.655, 7.87, 18.11], [2.555, 9.043, 23.899], [2.556, -0.087, 22.425], [0.808, 6.276, 22.136], [9.557, -0.087, 22.423], [6.057, 1.352, 23.949], [6.056, 3.793, 23.901], [4.301, 2.276, 18.061], [9.561, 5.022, 20.264], [7.807, 2.497, 23.525], [4.307, 1.026, 22.136], [9.526, 9.754, 20.299], [4.307, 6.274, 22.138], [7.805, 3.748, 21.942], [2.554, 3.792, 23.902], [7.966, 3.682, 19.924], [9.558, 5.162, 22.426], [7.696, 8.965, 19.873], [1.284, 2.556, 17.901], [2.61, 7.813, 15.981], [2.548, 1.101, 18.499], [4.229, 3.703, 19.84], [9.557, 3.791, 23.898], [10.18, 9.647, 15.432], [6.199, 6.327, 18.664], [6.058, 9.043, 23.898], [0.862, 3.659, 19.691], [9.559, 6.172, 18.145], [4.307, 2.497, 23.526], [9.428, 1.251, 17.376], [7.129, 4.52, 15.549], [6.314, 1.094, 13.223], [2.352, 8.824, 12.617], [4.361, 6.16, 15.354], [6.931, 6.858, 16.858], [3.193, 7.25, 13.736], [8.041, 2.554, 11.786], [7.504, -0.384, 18.254], [1.16, 0.632, 13.537], [4.25, -0.262, 18.292], [5.607, 4.886, 14.018], [4.597, 0.658, 15.449], [4.793, 3.396, 15.404], [6.767, 1.803, 16.987], [2.411, 4.616, 16.421], [7.735, 9.237, 14.09]]}, "run_times": ["melt and quench of 2 cells with the learned potential PET-MAD, 64 runs (161 atoms): 2,278 to 5,481 s each on 4 vCPUs (AMD EPYC, Intel Xeon).", "r²SCAN relaxation in VASP, 127 runs (161 atoms): 1,347 to 9,140 s each on 16 vCPUs (AMD EPYC, Intel Xeon).", "HSE06 single point in VASP, 4 runs (161 atoms): 1,898 to 2,344 s each on 16 vCPUs (AMD EPYC)."]}